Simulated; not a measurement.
{"material": "amorphous Si₂₉Se₇₁", "family": "selector and phase-change alloys", "design": {"base": "Se", "second": "Si", "second_percent": 29, "third": null, "third_percent": 0, "fourth": null, "fourth_percent": 0}, "nominal_atomic_percent": {"Se": 71.0, "Si": 29.0}, "method": "One cell of this glass, which learned potentials quenched from the melt and DFT then relaxed. One cell's values scatter about the glass's. The melts were cooled under a load, which was chosen to bring six trial glasses near their measured densities. So fast a quench leaves more disorder than a real glass has, and the composition may really crystallise or unmix. VASP then calculated the cells in r²SCAN+rVV10 at one k-point, without spin. A cell counts as relaxed if no force is over 0.15 eV/Å. A learned potential proposes how the ions follow a strain or a field, and directions in which it slides are pinned. That can leave one cell's modulus a fifth too high. The moduli are Voigt's averages, an upper bound. Neighbours are counted within 0.4 Å of the sum of their covalent radii but not across four-membered rings, and their means are over the atoms. The mean bond length averages each kind of bond's median. The formation energy is from the elements' crystals and molecules, whose runs had their own cutoff and k-meshes, with no correction. The electrons' responses are plain r²SCAN's. The spectrum is of independent electrons on a finer mesh, with the empty bands raised by HSE06's shift. Tauc's line is fitted where α is 100,000 to 400,000 per cm. The index is at 1550 nm, from that spectrum alone. The index leaves out the defects' absorption, below the Tauc gap or under 0.25 eV in r²SCAN. A nearly gapless cell's index can be a fifth from the others'.", "check_against_measurements": {"summary": "Against measurements on chalcogenide films and glasses, this method's mean error, and its root-mean-square error in a change, were: density 3% low and 4% (32 cases, and 1 with no value); Young's modulus 14% low and 20% (32 cases); index 7% high and 11% (18 cases); dielectric constant κ 4% high and 24% (8 cases, and 2 with no value); Tauc gap 22% low and 29% (27 cases). Over amorphous materials of all sorts, they were 1% high and 2% for 50 bond lengths, and 1% high and 13% for 53 coordination numbers. Between like materials the Tauc gap did no better than predicting no change. There were too few cases to judge dielectric constant κ. No formation energy or thermal conductivity was compared.", "properties": {"density": {"bar": "met", "least_change_taken_as_resolved": "10%"}, "Young's modulus": {"bar": "missed, with an error in a change of 20%, against a bar of 13% and 44% for predicting no change", "least_change_taken_as_resolved": "22%"}, "refractive index": {"bar": "missed, with an error in a change of 11%, against a bar of 3.5% and 22% for predicting no change", "least_change_taken_as_resolved": "13%"}, "mean bond length": {"bar": "missed, with an error in a change of 2.7% among films, against a bar of 2% and 22% for predicting no change", "least_change_taken_as_resolved": "4%"}, "mean coordination number": {"bar": "missed, with an error in a change of 13% (15% among films), against a bar of 10% and 69% for predicting no change", "least_change_taken_as_resolved": "17%"}}, "failed": {"Tauc gap, between like materials": "an error in a change of 29%, against a bar of 9% and 24% for predicting no change"}}, "atoms_in_the_cell": {"Se": 71, "Si": 29}, "density_g_per_cm3": 3.197, "youngs_modulus_gpa": 9.453, "mean_coordination": 2.58, "mean_bond_length_angstrom": 2.295, "formation_energy_ev_per_atom": -0.345, "bulk_modulus_gpa": 6.951, "shear_modulus_gpa": 3.712, "failures": [], "structure_from_the_learned_potential": {"cubic_cell_side_angstrom": 14.974, "positions_angstrom": {"Se": [[13.189, 0.624, 14.782], [13.154, 9.66, 7.654], [14.736, 3.868, 13.607], [3.985, 5.203, 7.798], [6.546, 12.757, 0.936], [5.639, 1.311, 14.957], [1.297, 12.121, 13.776], [1.363, 8.343, 8.259], [1.961, 10.281, 0.15], [1.714, 0.766, 14.965], [8.097, 5.883, 14.462], [9.946, 4.518, 6.23], [5.974, 9.593, 2.959], [4.167, 12.972, 11.414], [4.263, 10.077, 14.762], [1.917, 6.72, 14.012], [2.857, 3.418, 10.746], [1.77, 14.465, 8.844], [11.54, 14.087, 3.194], [5.126, 14.855, 8.088], [8.254, 0.465, 2.626], [8.034, 4.238, 8.259], [13.82, 8.515, 1.989], [11.834, 9.83, 4.616], [10.394, 6.772, 5.986], [12.019, 4.07, 8.218], [3.177, 12.036, 2.666], [14.139, 9.394, 12.924], [8.258, 7.028, 10.99], [9.075, 11.766, 3.077], [14.797, 12.976, 2.029], [14.026, 7.962, 11.054], [6.572, 3.615, 10.189], [6.103, 12.728, 5.263], [9.458, 7.209, 2.448], [4.504, 6.591, 11.306], [2.084, 3.772, 7.742], [6.178, 9.969, 11.124], [11.149, 8.181, 14.151], [14.718, 1.275, 3.242], [6.286, 7.534, 8.117], [3.781, 11.243, 8.391], [0.083, 11.537, 10.138], [14.125, 6.207, 1.607], [11.285, 1.448, 5.719], [3.582, 3.328, 13.038], [4.495, 0.46, 3.102], [13.801, 13.551, 5.819], [0.352, 0.869, 11.591], [11.052, 12.036, 14.394], [7.745, 2.191, 14.391], [2.233, 4.162, 1.405], [14.585, 6.883, 5.275], [10.196, 7.486, 8.223], [8.066, 9.671, 14.738], [9.019, 14.356, 12.184], [13.458, 0.671, 8.659], [2.554, 2.163, 6.078], [2.375, 7.744, 2.689], [10.145, 12.813, 6.57], [14.002, 4.066, 9.773], [2.496, 13.646, 5.544], [7.035, 4.113, 2.623], [12.108, 13.421, 10.859], [10.313, 3.556, 1.536], [2.653, 9.35, 11.602], [11.718, 2.075, 11.833], [8.224, 9.922, 5.92], [9.755, 0.88, 8.921], [9.817, 10.576, 11.471], [0.786, 10.176, 4.913]], "Si": [[11.591, 14.145, 5.474], [14.921, 8.762, 6.52], [5.006, 11.203, 1.66], [9.164, 7.738, 0.233], [11.624, 1.808, 7.934], [1.423, 6.289, 1.226], [13.774, 14.205, 3.657], [0.38, 8.321, 3.684], [8.73, 5.235, 1.594], [3.075, 0.22, 7.141], [14.948, 1.588, 13.709], [1.92, 4.439, 14.121], [6.188, 7.805, 10.394], [6.216, 14.898, 1.724], [8.225, 6.474, 8.774], [7.253, 11.018, 4.195], [4.614, 4.707, 9.962], [10.071, 11.029, 5.027], [8.305, 2.495, 1.612], [13.617, 1.984, 10.529], [10.048, 10.117, 13.684], [4.109, 10.819, 10.611], [10.695, 0.243, 10.899], [4.259, 13.407, 4.129], [3.764, 13.38, 9.21], [10.507, 12.611, 12.244], [14.651, 9.41, 9.367], [0.851, 10.668, 12.081], [14.898, 0.156, 1.269]]}}, "structure_relaxed_by_dft": {"cubic_cell_side_angstrom": 14.942, "positions_angstrom": {"Se": [[13.156, 0.594, 14.764], [13.104, 9.741, 7.635], [14.639, 3.882, 13.561], [3.999, 5.357, 7.862], [6.614, 12.562, 0.913], [5.563, 1.179, 14.758], [1.199, 12.112, 13.759], [1.355, 8.383, 8.102], [1.848, 10.267, 0.18], [1.695, 0.854, 0.108], [7.963, 5.772, 14.315], [11.068, 5.334, 5.217], [5.877, 9.527, 2.931], [4.103, 13.003, 11.419], [4.151, 10.027, 14.699], [1.836, 6.771, 13.911], [3.029, 3.388, 10.78], [1.767, 14.449, 8.777], [11.485, 13.898, 3.354], [5.13, 14.856, 8.083], [8.452, 0.256, 2.124], [8.015, 4.435, 8.196], [13.759, 8.747, 1.838], [11.363, 9.23, 4.794], [9.985, 7.197, 5.618], [11.632, 3.854, 8.714], [3.164, 12.119, 2.561], [14.07, 9.354, 12.807], [8.337, 7.1, 11.012], [9.019, 11.651, 3.208], [14.763, 12.961, 2.114], [14.113, 7.932, 10.925], [6.714, 3.682, 10.028], [5.965, 12.62, 5.301], [9.657, 6.951, 2.225], [4.63, 6.558, 11.476], [2.148, 3.846, 7.798], [6.177, 10.027, 11.265], [11.135, 7.899, 13.867], [14.56, 1.301, 3.305], [6.208, 7.651, 8.252], [3.877, 11.228, 8.411], [0.136, 11.553, 10.08], [13.974, 6.411, 1.522], [11.014, 1.271, 5.97], [3.575, 3.385, 13.122], [4.727, 0.486, 3.018], [13.799, 13.558, 5.941], [0.431, 0.912, 11.606], [11.272, 11.694, 14.53], [7.564, 2.191, 14.039], [2.087, 4.276, 1.43], [14.454, 7.021, 5.127], [10.111, 7.673, 8.071], [8.145, 9.538, 14.706], [9.211, 14.255, 12.697], [13.366, 0.571, 8.767], [2.586, 2.257, 6.112], [2.297, 7.872, 2.61], [10.225, 12.518, 6.749], [13.811, 3.989, 9.665], [2.483, 13.794, 5.409], [7.228, 3.847, 2.512], [12.23, 13.396, 11.109], [10.391, 3.372, 1.048], [2.654, 9.345, 11.587], [11.735, 2.089, 11.993], [7.916, 9.885, 6.057], [9.644, 0.644, 9.276], [9.867, 10.601, 11.489], [0.655, 10.339, 4.832]], "Si": [[11.552, 13.991, 5.625], [14.832, 8.863, 6.425], [4.944, 11.142, 1.598], [9.18, 7.549, 0.062], [11.43, 1.596, 8.188], [1.316, 6.41, 1.166], [13.727, 14.166, 3.753], [0.295, 8.491, 3.567], [8.808, 5.028, 1.373], [3.096, 0.278, 7.108], [14.914, 1.609, 13.726], [1.838, 4.497, 14.095], [6.227, 7.873, 10.534], [6.298, 14.759, 1.511], [8.222, 6.649, 8.784], [7.086, 10.958, 4.211], [4.685, 4.807, 9.978], [9.812, 10.845, 5.198], [8.383, 2.333, 1.231], [13.565, 1.92, 10.613], [10.135, 9.927, 13.636], [4.115, 10.836, 10.651], [10.726, 0.172, 11.233], [4.267, 13.447, 4.044], [3.758, 13.374, 9.193], [10.667, 12.496, 12.476], [14.655, 9.447, 9.284], [0.832, 10.655, 12.047], [14.828, 0.18, 1.332]]}}, "run_times": ["melt and quench on a learned NEP in LAMMPS, and an anneal on PET-MAD-S 1.6, 6 runs (100 atoms): 915 to 1,177 s each on 4 vCPUs (AMD EPYC).", "r²SCAN+rVV10 relaxation in VASP, 6 runs (100 atoms): 251 to 1,658 s each on 16 vCPUs (AMD EPYC, Intel Xeon).", "r²SCAN response to a field in VASP, 3 runs (100 atoms): 1,691 to 1,984 s each on 16 vCPUs (AMD EPYC).", "r²SCAN+rVV10 force constants in VASP, 3 runs (100 atoms): 474 to 638 s each on 16 vCPUs (AMD EPYC).", "r²SCAN+rVV10 elastic constants in VASP, 6 runs (100 atoms): 870 to 1,277 s each on 16 vCPUs (AMD EPYC, Intel Xeon).", "HSE06 levels in VASP, 4 runs (100 atoms): 179 to 206 s each on 16 vCPUs (AMD EPYC).", "r²SCAN optical spectrum in VASP, 4 runs (100 atoms): 458 to 898 s each on 16 vCPUs (AMD EPYC, Intel Xeon).", "r²SCAN response to a field in VASP, with no result: 81 s on 16 vCPUs (Intel Xeon)."]}